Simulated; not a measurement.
{"formula": "Ba8AgAu2P", "space_group": "P2/m", "property": "plasma frequency and Fermi velocity", "method": {"name": "r²SCAN", "program": "The DFT code and BoltzTraP2 26.3.1", "known_error": "In our tests on 28 metals, its plasma frequencies missed the measured ones by 13% in the median and were mostly too high, most of all in the magnets Fe and FeSn, at 1.7 and 2.6 times the measured."}, "notes": ["BoltzTraP2 interpolated the bands from 770 irreducible k-points. The sums over the Fermi surface are at 300 K, without spin–orbit coupling. The plasma frequency is Drude's, unscreened. All electrons are taken to have one mean free path λ, which isn't calculated. Correlations that make electrons heavier are left out.", "These are the figures of the magnetic order that is given, and can change much with that order."], "caution": "The crystal's structure or ground state is in some doubt; see the notes after the results.", "values": {"plasma_frequency_eV": 1.4, "rms_fermi_velocity_1e5_m_per_s": 2.39, "resistivity_times_mean_free_path_1e-16_ohm_m2": 63.6, "lowest_plasma_frequency_eV": 1.19, "highest_plasma_frequency_eV": 1.61, "resistivity_times_mean_free_path_along_best_axis_1e-16_ohm_m2": 49.1, "resistivity_times_mean_free_path_along_worst_axis_1e-16_ohm_m2": 83.6, "spin_polarisation_of_current_percent": -7}, "structure": {"cell": {"a": 7.737, "b": 9.569, "c": 7.96, "beta": 90.68}, "sites": [["Ba", "2m", 0.2806, 0, 0.3296], ["Ba", "2n", 0.2689, 0.5, 0.306], ["Ba", "4o", 0.2221, 0.262, 0.8203], ["Ag", "1a", 0, 0, 0], ["Au", "2l", 0.5, 0.2565, 0.5], ["P", "1b", 0, 0.5, 0]], "relaxed_in": "r²SCAN", "starting_structure": "a calculated one from the Alexandria database"}, "ground_state": {"method": "r²SCAN", "program": "dft", "energy_above_hull_meV_per_atom": 35, "magnetic_order": "ferromagnetic", "kind_of_order_is_decided_in_this_method": false}, "notes_on_the_results": {"notes": ["The plasma frequency is 1.61 eV at 13° from [10−1], 1.38 at 14° from [101] and 1.19 along b, with a root mean square of 1.40.", "The resistivity times λ is 49.1 × 10⁻¹⁶ Ω m² at 7° from [10−1], 67.4 at 8° from [101] and 83.6 along b, with a harmonic mean of 63.6.", "The mean plasma frequency is 0.96 eV for the majority spin and 1.03 eV for the minority spin, which add in squares. In these sums the two spins have 0.32 and 0.33 states per eV and atom, with root-mean-square velocities of 2.31 and 2.46 × 10⁵ m/s. With one relaxation time, the current's spin polarisation is 7%, in favour of the minority spin.", "The remaining notes are on the crystal's structure and ground state.", "The magnetic order is undecided, since no order with opposed spins was tried. DFT often gives a metal weak moments that the real one lacks, so this one's may not be real."]}, "run_times": {"this_property": ["r²SCAN single point with band energies, 7 runs (12 atoms, 150 k-points, spin-polarised): from 78 s (bands at 111 k-points) to 4.5 min (bands at 770 k-points) on 16 vCPUs, summing to 22 min.", "BoltzTraP2, band interpolation and Boltzmann transport, 4 runs (12 atoms, 14 bands): from 4 s (40 irreducible k-points) to 7 s (770 irreducible k-points) on 4 vCPUs (AMD EPYC), summing to 20 s.", "Together these used 5.8 vCPU-hours."]}}